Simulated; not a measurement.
{"series": "Core levels after adsorption of butyl compounds, BuX, on Ru(0001), with a quarter layer of O in hcp hollows (2×2)", "what_changes": "the head group X", "about": "These values are gathered from the members' own records, and the series may have further members that aren't given here. A pair of members is compared in the methods that have both. The methods disagree on it if two put it in opposite orders, each by more than any stated margin, and it's otherwise too close to tell if one is within that margin. Signs are counted likewise. A percentage is null where the mean size is within the margin. Agreement between methods doesn't show that they're right.", "quantities": [{"quantity": "shift of the named atom's line from the free molecule's, in eV", "methods_and_checks": ["Plane-wave PAW DFT in VASP 6.6.1, as the difference of total energies with and without a core hole, corrected on a surface for the hole's periodic images. Each functional takes the same structure, which r²SCAN+rVV10 in our DFT code relaxed, mostly from a learned potential's proposal. Each element's binding energies are tied to one measured line, so the functionals' agreement on their size shows little, and it's their changes between members that test them. The runs have a frozen core, and on our test molecules r²SCAN's 2p shifts of Al, Si, P and S were on average 6 to 7% larger than all-electron PySCF's, by up to 0.6 eV, and some metals' were off by as large a share or more. A small shift whose initial- and final-state parts nearly cancel can be off by a larger one. A member with unlike atoms of an element gives the sort that its note names. Unless the quantity names an element, that atom can be of another element from one member to the next, as the one that binds comes first. Outside metals each face has its own zero, its vacuum level, so a change of binding energy between faces includes that of their potentials, and spectra wouldn't show it as it stands. Members can differ in their site and coverage, and their own records have the known errors."], "members": [{"member": "BuNH2", "note": "1s of N in BuNH2, bonded to 2 H and C, and to Ru of the surface; counted from free BuNH2's N bonded to 2 H and C; its sort is unchecked against measurements", "r²SCAN": 0.05, "RPBE": -0.05, "PBEsol": 0.12}, {"member": "BuOH", "note": "1s of O in BuOH, bonded to H and C, and to Ru of the surface; counted from free BuOH's O bonded to H and C; its sort is unchecked against measurements", "r²SCAN": -0.56, "RPBE": -0.71, "PBEsol": -0.53}, {"member": "BuSH", "note": "2p3/2 of S in BuSH, bonded to H and C, and to Ru of the surface; counted from free BuSH's S bonded to H and C; its sort is unchecked against measurements", "r²SCAN": -0.51, "RPBE": -0.66, "PBEsol": -0.47}, {"member": "BuPO3H2", "note": "2p3/2 of P in BuPO3H2, bonded to 3 O and C; counted from free BuPO3H2's P bonded to 3 O and C; its sort is unchecked against measurements", "r²SCAN": -0.61, "RPBE": -0.68, "PBEsol": -0.6}], "agreement": {"margin": 0.1, "all methods": {"on_each_member's_sign": {"agree": 3, "disagree": 0, "too_close_to_tell": 1}, "on_each_pair's_order": {"agree": 3, "disagree": 0, "too_close_to_tell": 3}}, "RPBE against r²SCAN": {"on_each_member's_sign": {"agree": 3, "disagree": 0, "too_close_to_tell": 1}, "on_each_pair's_order": {"agree": 3, "disagree": 0, "too_close_to_tell": 3}, "mean_difference": -0.117, "mean_absolute_difference_as_percent_of_the_mean_size": 27.2, "mean_absolute_difference_in_changes_between_members_as_percent_of_their_mean_size": 14.3}, "PBEsol against r²SCAN": {"on_each_member's_sign": {"agree": 3, "disagree": 0, "too_close_to_tell": 1}, "on_each_pair's_order": {"agree": 3, "disagree": 0, "too_close_to_tell": 3}, "mean_difference": 0.0375, "mean_absolute_difference_as_percent_of_the_mean_size": 8.7, "mean_absolute_difference_in_changes_between_members_as_percent_of_their_mean_size": 9.4}}}, {"quantity": "C 1s binding energy from the Fermi level, in eV", "methods_and_checks": ["Plane-wave PAW DFT in VASP 6.6.1, as the difference of total energies with and without a core hole, corrected on a surface for the hole's periodic images. Each functional takes the same structure, which r²SCAN+rVV10 in our DFT code relaxed, mostly from a learned potential's proposal. Each element's binding energies are tied to one measured line, so the functionals' agreement on their size shows little, and it's their changes between members that test them. The runs have a frozen core, and on our test molecules r²SCAN's 2p shifts of Al, Si, P and S were on average 6 to 7% larger than all-electron PySCF's, by up to 0.6 eV, and some metals' were off by as large a share or more. A small shift whose initial- and final-state parts nearly cancel can be off by a larger one. A member with unlike atoms of an element gives the sort that its note names. Unless the quantity names an element, that atom can be of another element from one member to the next, as the one that binds comes first. Outside metals each face has its own zero, its vacuum level, so a change of binding energy between faces includes that of their potentials, and spectra wouldn't show it as it stands. Members can differ in their site and coverage, and their own records have the known errors."], "members": [{"member": "BuNH2", "note": "1s of C in BuNH2, bonded to 2 H, N and C; its sort is unchecked against measurements", "r²SCAN": 285.61, "RPBE": 285.64, "PBEsol": 285.56}, {"member": "BuOH", "note": "1s of C in BuOH, bonded to 2 H, O and C; its sort is unchecked against measurements", "r²SCAN": 286.19, "RPBE": 286.16, "PBEsol": 286.08}, {"member": "BuSH", "note": "1s of C in BuSH, bonded to 2 H, C and S; its sort is unchecked against measurements", "r²SCAN": 284.89, "RPBE": 284.89, "PBEsol": 284.87}, {"member": "BuPO3H2", "note": "1s of C in BuPO3H2, bonded to 2 H, C and P; its sort is unchecked against measurements", "r²SCAN": 285.09, "RPBE": 285.18, "PBEsol": 285.08}], "agreement": {"margin": 0.1, "all methods": {"on_each_member's_sign": {"agree": 4, "disagree": 0}, "on_each_pair's_order": {"agree": 6, "disagree": 0}}, "RPBE against r²SCAN": {"on_each_member's_sign": {"agree": 4, "disagree": 0}, "on_each_pair's_order": {"agree": 6, "disagree": 0}, "mean_difference": 0.0225, "mean_absolute_difference_as_percent_of_the_mean_size": 0.0, "mean_absolute_difference_in_changes_between_members_as_percent_of_their_mean_size": 8.8}, "PBEsol against r²SCAN": {"on_each_member's_sign": {"agree": 4, "disagree": 0}, "on_each_pair's_order": {"agree": 6, "disagree": 0}, "mean_difference": -0.0475, "mean_absolute_difference_as_percent_of_the_mean_size": 0.0, "mean_absolute_difference_in_changes_between_members_as_percent_of_their_mean_size": 7.5}}}, {"quantity": "shift from the substrate's own line, of a surface atom that the species has changed, in eV", "methods_and_checks": ["Plane-wave PAW DFT in VASP 6.6.1, as the difference of total energies with and without a core hole, corrected on a surface for the hole's periodic images. Each functional takes the same structure, which r²SCAN+rVV10 in our DFT code relaxed, mostly from a learned potential's proposal. Each element's binding energies are tied to one measured line, so the functionals' agreement on their size shows little, and it's their changes between members that test them. The runs have a frozen core, and on our test molecules r²SCAN's 2p shifts of Al, Si, P and S were on average 6 to 7% larger than all-electron PySCF's, by up to 0.6 eV, and some metals' were off by as large a share or more. A small shift whose initial- and final-state parts nearly cancel can be off by a larger one. A member with unlike atoms of an element gives the sort that its note names. Unless the quantity names an element, that atom can be of another element from one member to the next, as the one that binds comes first. Outside metals each face has its own zero, its vacuum level, so a change of binding energy between faces includes that of their potentials, and spectra wouldn't show it as it stands. Members can differ in their site and coverage, and their own records have the known errors."], "members": [{"member": "BuNH2", "note": "3d5/2 of surface Ru bonded to 9 Ru, and to N of the species; its sort is unchecked against measurements", "r²SCAN": -0.29, "RPBE": -0.27, "PBEsol": -0.25}, {"member": "BuOH", "note": "3d5/2 of surface Ru bonded to 9 Ru, and to O of the species; its sort is unchecked against measurements", "r²SCAN": -0.31, "RPBE": -0.29, "PBEsol": -0.25}, {"member": "BuSH", "note": "3d5/2 of surface Ru bonded to 9 Ru, and to S of the species; its sort is unchecked against measurements", "r²SCAN": -0.35, "RPBE": -0.32, "PBEsol": -0.3}, {"member": "BuPO3H2", "note": "3d5/2 of surface Ru bonded to 9 Ru, and to O of the species; its sort is unchecked against measurements", "r²SCAN": -0.19, "RPBE": -0.17, "PBEsol": -0.14}], "agreement": {"margin": 0.1, "all methods": {"on_each_member's_sign": {"agree": 4, "disagree": 0}, "on_each_pair's_order": {"agree": 2, "disagree": 0, "too_close_to_tell": 4}}, "RPBE against r²SCAN": {"on_each_member's_sign": {"agree": 4, "disagree": 0}, "on_each_pair's_order": {"agree": 2, "disagree": 0, "too_close_to_tell": 4}, "mean_difference": 0.0225, "mean_absolute_difference_as_percent_of_the_mean_size": 7.9, "mean_absolute_difference_in_changes_between_members_as_percent_of_their_mean_size": null}, "PBEsol against r²SCAN": {"on_each_member's_sign": {"agree": 4, "disagree": 0}, "on_each_pair's_order": {"agree": 2, "disagree": 0, "too_close_to_tell": 4}, "mean_difference": 0.05, "mean_absolute_difference_as_percent_of_the_mean_size": 17.5, "mean_absolute_difference_in_changes_between_members_as_percent_of_their_mean_size": null}}}, {"quantity": "O 1s binding energy from the Fermi level, in eV", "methods_and_checks": ["Plane-wave PAW DFT in VASP 6.6.1, as the difference of total energies with and without a core hole, corrected on a surface for the hole's periodic images. Each functional takes the same structure, which r²SCAN+rVV10 in our DFT code relaxed, mostly from a learned potential's proposal. Each element's binding energies are tied to one measured line, so the functionals' agreement on their size shows little, and it's their changes between members that test them. The runs have a frozen core, and on our test molecules r²SCAN's 2p shifts of Al, Si, P and S were on average 6 to 7% larger than all-electron PySCF's, by up to 0.6 eV, and some metals' were off by as large a share or more. A small shift whose initial- and final-state parts nearly cancel can be off by a larger one. A member with unlike atoms of an element gives the sort that its note names. Unless the quantity names an element, that atom can be of another element from one member to the next, as the one that binds comes first. Outside metals each face has its own zero, its vacuum level, so a change of binding energy between faces includes that of their potentials, and spectra wouldn't show it as it stands. Members can differ in their site and coverage, and their own records have the known errors."], "members": [{"member": "BuOH", "note": "1s of O in BuOH, bonded to H and C, and to Ru of the surface; its sort is unchecked against measurements", "r²SCAN": 532.87, "RPBE": 532.86, "PBEsol": 532.87}, {"member": "BuPO3H2", "note": "1s of O in BuPO3H2, bonded to P, and to Ru of the surface; its sort is unchecked against measurements", "r²SCAN": 531.1, "RPBE": 531.07, "PBEsol": 531.17}], "agreement": {"margin": 0.1, "all methods": {"on_each_member's_sign": {"agree": 2, "disagree": 0}, "on_each_pair's_order": {"agree": 1, "disagree": 0}}, "RPBE against r²SCAN": {"on_each_member's_sign": {"agree": 2, "disagree": 0}, "on_each_pair's_order": {"agree": 1, "disagree": 0}, "mean_difference": -0.02, "mean_absolute_difference_as_percent_of_the_mean_size": 0.0, "mean_absolute_difference_in_changes_between_members_as_percent_of_their_mean_size": 1.1}, "PBEsol against r²SCAN": {"on_each_member's_sign": {"agree": 2, "disagree": 0}, "on_each_pair's_order": {"agree": 1, "disagree": 0}, "mean_difference": 0.035, "mean_absolute_difference_as_percent_of_the_mean_size": 0.0, "mean_absolute_difference_in_changes_between_members_as_percent_of_their_mean_size": 4.0}}}]}